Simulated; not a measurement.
{"formula": "FeP4O11", "space_group": "P-1", "property": "refractive index and optical absorption", "method": {"name": "r²SCAN+U by independent particles, moved to HSE06's gap, without excitons, local fields, phonons or spin–orbit coupling", "program": "dft", "known_error": "We have no test on magnets, and in our tests on 54 other crystals with direct gaps over 1.2 eV, it missed the refractive index measured below the gap by 3% on average."}, "notes": ["In a magnet one shift for all transitions is crude, and those within an ion's own shell, which colour many such crystals, are missing.", "The onsets share the error of HSE06's gap. In our tests on 44 magnetic insulators of 3d metals, HSE06 missed the measured gap, mostly an edge of absorption, by 0.7 eV on average, and was usually too wide.", "The remaining notes are on the crystal's structure and ground state.", "In our tests on oxides, the gap in r²SCAN with a U missed measured ones by 0.5 eV on average, and was about as often too wide as too narrow.", "r²SCAN+U can choose the wrong magnetic order, or give one to a crystal that really has none."], "caution": "The crystal's structure or ground state is in some doubt; see the notes after the results.", "structure": {"cell": {"a": 9.208, "b": 9.269, "c": 10.697, "alpha": 108.88, "beta": 107.73, "gamma": 91.01}, "sites": [["Fe", "2i", 0.2272, 0.2689, 0.0017], ["Fe", "2i", 0.2561, 0.7814, 0.5197], ["P", "2i", 0.09, 0.4466, 0.2527], ["P", "2i", 0.098, 0.2272, 0.4099], ["P", "2i", 0.0976, 0.904, 0.2595], ["P", "2i", 0.2369, 0.5759, 0.8855], ["P", "2i", 0.2641, 0.9126, 0.0569], ["P", "2i", 0.4148, 0.1122, 0.7866], ["P", "2i", 0.4313, 0.25, 0.5727], ["P", "2i", 0.4404, 0.5874, 0.7238], ["O", "2i", 0.0304, 0.7621, 0.5367], ["O", "2i", 0.0543, 0.1888, 0.8026], ["O", "2i", 0.0807, 0.3336, 0.1146], ["O", "2i", 0.0853, 0.0851, 0.2765], ["O", "2i", 0.0873, 0.5315, 0.7535], ["O", "2i", 0.1396, 0.3661, 0.3707], ["O", "2i", 0.1818, 0.8566, 0.1426], ["O", "2i", 0.1864, 0.5963, 0.3162], ["O", "2i", 0.1985, 0.0301, 0.0016], ["O", "2i", 0.2078, 0.9095, 0.3948], ["O", "2i", 0.2376, 0.512, 0.9936], ["O", "2i", 0.2497, 0.2282, 0.5309], ["O", "2i", 0.2642, 0.7587, 0.9358], ["O", "2i", 0.2933, 0.9855, 0.6917], ["O", "2i", 0.3149, 0.64, 0.6314], ["O", "2i", 0.3669, 0.5258, 0.8207], ["O", "2i", 0.3907, 0.2357, 0.9045], ["O", "2i", 0.412, 0.3155, 0.1913], ["O", "2i", 0.4358, 0.9638, 0.1511], ["O", "2i", 0.4789, 0.4272, 0.6311], ["O", "2i", 0.4846, 0.1964, 0.7014], ["O", "2i", 0.4941, 0.1761, 0.461]], "relaxed_in": "r²SCAN+U (U = 2.5 eV on Fe)", "starting_structure": "a measured one from the Crystallography Open Database"}, "values": {"refractive_index_at_long_wavelengths": 1.61, "electronic_permittivity": 2.59, "refractive_index_at_589_nm": 1.62, "refractive_index_at_589_nm_by_polarisation": {"at 33° from b": 1.61, "at 19° from c": 1.62, "at 54° from a": 1.63}, "birefringence_at_long_wavelengths": 0.018, "birefringence_at_589_nm": 0.019, "abbe_number": 67, "onset_of_direct_absorption_at_1_per_μm_eV": 5.91, "onset_above_band_gap_eV": 1.96, "onset_of_direct_absorption_at_10_per_μm_eV": 7.57, "direct_absorption_at_589_nm_per_μm": 0, "efficiency_of_an_ideal_solar_cell_0.5_μm_thick_by_direct_absorption_percent": 0.0}, "ground_state": {"method": "r²SCAN+U", "program": "dft", "energy_above_hull_meV_per_atom": 0, "magnetic_order": "ferrimagnetic", "kind_of_order_is_decided_in_this_method": false}, "notes_on_the_results": {"notes": ["Every transition is moved up by 0.62 eV, which makes the least direct gap 3.96 eV, as in HSE06. That is also its band gap.", "The transition across r²SCAN+U's least direct gap, at Γ, is forbidden or nearly so: its Kane energy 2|p|²/m is under 0.01 eV. No transition at that point up to 3.0 eV higher has a mean Kane energy of 1 eV.", "Direct absorption that is under 1 per μm, but can still matter in a thick piece, begins at the least direct gap of 3.96 eV.", "Some polarisation reaches 1 per μm at 5.87 eV, and each has done so by 6.56 eV. But they don't all reach it at once until 6.91 eV.", "The remaining notes are on the crystal's structure and ground state.", "The magnetic order is undecided, since the lowest states are too close to rank with confidence. Its opposed Fe moments are equal, as in an antiferromagnet, and it counts as ferrimagnetic only because no symmetry relates their sites."]}, "run_times": {"this_property": ["HSE06 single point with band energies (64 atoms, 8 k-points, bands at 4 k-points, spin-polarised): 3.1 min on 32 vCPUs (AMD EPYC).", "r²SCAN+U single point with independent-particle optics, 2 runs (64 atoms, 48 k-points, spin-polarised): 5.9 min (1 k-point for the optics, 117 empty bands) and 54 min (199 empty bands) on 16 vCPUs (AMD EPYC).", "Together these used 18 vCPU-hours."]}}